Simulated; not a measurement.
{"formula": "AuF", "space_group": "Pnma", "property": "Bader charges", "method": {"name": "r²SCAN+rVV10, with Bader's analysis of the density", "program": "our DFT code", "known_error": "In our tests on over 100 crystals, our DFT code's and VASP's mean charges of an element differed by 0.01 e in the median, and by about 0.3 e at most, in perchlorates, where our DFT code's match a calculation with all the electrons."}, "notes": ["A Bader charge is not an oxidation state: in a salt it's usually smaller, and in an alloy it also counts how the atoms share the space.", "Our own script averages the atoms' charges, and gives any maximum of the density on a bond between two like atoms of a non-metal or metalloid to those atoms.", "Electrons between the atoms, as in an electride, count as an atom's unless the density has a maximum there.", "The values leave out spin–orbit coupling."], "caution": "The crystal's structure or ground state is in some doubt; see the notes after the results.", "values": {"mean_charges_e": {"Au": 0.6, "F": -0.6}, "mean_basin_volumes_Å3": {"Au": 17.9, "F": 11.4}}, "structure": {"cell": {"a": 11.145, "b": 3.328, "c": 3.155}, "sites": [["Au", "4c", 0.0768, 0.25, 0.1233], ["F", "4c", 0.3149, 0.25, 0.8108]], "relaxed_in": "r²SCAN+rVV10", "starting_structure": "a calculated one from the Open Quantum Materials Database"}, "ground_state": {"method": "r²SCAN+rVV10", "program": "our DFT code", "energy_above_hull_meV_per_atom": 36, "magnetic_order": "none"}, "notes_on_the_results": {"notes": ["The remaining notes are on the crystal's structure and ground state.", "The ground state's bands, in r²SCAN+rVV10, touch or overlap only slightly, and that functional can close a real gap."]}, "run_times": {"this_property": ["Our DFT code, r²SCAN+rVV10 single point with Bader charges (8 atoms, 792 k-points): 30 s on 4 vCPUs (AMD EPYC)."]}}